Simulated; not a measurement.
{"formula": "K3MnCl7", "space_group": "P4/mbm", "property": "magnetic ground state among collinear orders", "method": {"name": "r²SCAN+U+rVV10 (U = 1.7 eV on Mn)", "program": "dft", "known_error": "On oxides and halides with a U in our tests, it told rightly whether a magnet has a net moment or is an antiferromagnet in 158 of 184, missed measured ordered moments by 0.3 μB on average, and gave an order to 10 of 11 that really have none. Its competing phases and elements may have used any of our builds. Put on one zero, their energies agreed within 0.13 meV per atom in nine of ten, but about one magnetic run in fifty ended in another state."}, "notes": ["The moments are spins alone, and a site's is that within a sphere whose radius is about 0.4 of its atom's shortest bond.", "A label such as Cl2 counts that element's sites, in the structure's order.", "In our tests on five chlorides and bromides, the gap in r²SCAN with a U was up to 1.5 eV too narrow."], "caution": "Some of these results are doubtful; see the notes after them.", "structure": {"cell": {"a": 9.383, "c": 6.621}, "sites": [["K", "2a", 0, 0, 0], ["K", "4h", 0.1744, 0.6744, 0.5], ["Mn", "2d", 0, 0.5, 0], ["Cl", "2b", 0, 0, 0.5], ["Cl", "4g", 0.1713, 0.6713, 0], ["Cl", "8k", 0.3804, 0.8804, 0.2473]], "relaxed_in": "r²SCAN+U+rVV10 (U = 1.7 eV on Mn)", "starting_structure": "a calculated one from the Alexandria database"}, "values": {"magnetic_order": "antiferromagnetic", "kind_of_order_is_decided_in_this_method": true, "net_moment_μB_per_formula_unit": 0.0, "site_moments_μB": {"Mn": [3.14, -3.14], "Cl2": [0.05, -0.05], "Cl3": [0.05, -0.05]}, "list_of_orders": [{"order": "the ground state's order (spins opposed in 1/3 of the Mn–Mn pairs at 6.63 Å)", "energy_meV_per_magnetic_atom": -1.5}, {"order": "parallel spins", "energy_meV_per_magnetic_atom": 0}, {"order": "spins opposed in 2/3 of the Mn–Mn pairs at 6.63 Å", "energy_meV_per_magnetic_atom": 4.0}, {"order": "spins opposed in all of the Mn–Mn pairs at 6.63 Å", "energy_meV_per_magnetic_atom": 10.8}]}, "ground_state": {"method": "r²SCAN+U+rVV10", "program": "dft", "energy_above_hull_meV_per_atom": 57}, "notes_on_the_results": {"notes": ["By their coarse meshes of k-points, the list's energies can be several meV off.", "Spins are opposed in 1/3 of the Mn–Mn pairs at 6.63 Å and in 2/3 at 9.38 Å. The spins form alternating (001) layers, 6.6 Å apart. With its spins parallel, the net moment is 3.00 μB per formula unit, which counts the spin outside the spheres too.", "This is the lowest state found from six collinear starts. The list's distances and energies, per Mn, are from rougher runs with fewer k-points, on the structure relaxed from parallel spins. With the full k-points, and relaxed only where that promised a gain, this state lies 1.5 meV per Mn below parallel spins. Relaxing this order promised next to no gain, so its structure is the one to which the parallel start relaxed. The list leaves out further states, from +6.6 up."]}}